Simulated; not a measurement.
{"formula": "TlBe2NpCl8", "space_group": "R-3", "property": "magnetic ground state among collinear orders", "method": {"name": "r²SCAN+U (U = 1 eV on Np)", "program": "dft", "known_error": "Our tests don't give its error for the magnetic order of a compound of Np or Pu, and it can choose the wrong order, or give one to a crystal that really has none."}, "notes": ["The moments are spins alone, and a site's is that within a sphere whose radius is about 0.4 of its atom's shortest bond.", "The values with spin–orbit coupling rest on a further run, with no atom moved and the spins started along c. All the others leave it out. A small change in an actinide's spin doesn't show that the coupling matters little.", "The moments on neptunium are the spins alone, without the orbital moment, which opposes the spin and is usually as large or larger. The real moments on neptunium, and their order, may be quite different, or they may vanish."], "caution": "Some of these results are doubtful; see the notes after them.", "structure": {"cell": {"a": 6.186, "c": 27.739}, "sites": [["Tl", "3a", 0, 0, 0], ["Be", "6c", 0, 0, 0.2546], ["Np", "3b", 0, 0, 0.5], ["Cl", "6c", 0, 0, 0.3242], ["Cl", "18f", 0.0154, 0.3187, 0.7727]], "relaxed_in": "r²SCAN+U (U = 1 eV on Np)", "starting_structure": "a calculated one from the Alexandria database"}, "values": {"magnetic_order": "ferromagnetic", "kind_of_order_is_decided_in_this_method": false, "net_moment_μB_per_formula_unit": 4.0, "magnetisation_T": 0.15, "site_moments_μB": {"Np": 3.72}, "with_spin_orbit": {"sizes_of_spin_moments_μB": {"Np": 3.59}, "net_spin_moment_μB_per_formula_unit": 3.88}, "without_it_on_the_same_k_points": {"sizes_of_spin_moments_μB": {"Np": 3.72}, "net_spin_moment_μB_per_formula_unit": 4.0}, "list_of_orders": [{"order": "parallel spins", "energy_meV_per_magnetic_atom": 0}, {"order": "spins opposed in none of the Np–Np pairs at 6.19 Å and all at 9.91 Å", "energy_meV_per_magnetic_atom": 0.0}, {"order": "spins opposed in 2/3 of the Np–Np pairs at 6.19 Å and 1/3 at 9.91 Å", "energy_meV_per_magnetic_atom": 0.1}, {"order": "spins opposed in 2/3 of the Np–Np pairs at 6.19 Å and 2/3 at 9.91 Å", "energy_meV_per_magnetic_atom": 0.1}]}, "ground_state": {"method": "r²SCAN+U", "program": "dft", "energy_above_hull_meV_per_atom": 56}, "notes_on_the_results": {"notes": ["By their coarse meshes of k-points, the list's energies can be several meV off.", "The lowest orders that were compared lie within 1 meV per magnetic atom of each other, so in this method the crystal would order only below about 10 K, if at all, unless other pairs of spins couple more strongly.", "The magnetic order is undecided, since the lowest states are too close to rank with confidence. One of them has opposed spins and no net moment, and the values are for another.", "This is the lowest state found from four collinear starts. The list's distances and energies, per Np, are from rougher runs with fewer k-points, on the structure relaxed from parallel spins. With the full k-points, and relaxed only where that promised a gain, the best other state lies within 0.1 meV per Np of it.", "The electrons with a U may settle in several states, and this is the lowest that a search found in this cell."]}}